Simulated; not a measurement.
{"formula": "Hf2V3Mo", "space_group": "R-3m", "property": "orbital make-up of the electronic states", "method": {"name": "r²SCAN, with Löwdin's projections of the states", "program": "our DFT code", "known_error": "In our tests on 61 crystals, our DFT code and VASP agreed within 0.05 eV on a centre and 1 point on a share nine times in ten, but another choice of orbitals often changes a share by 10 to 60% of itself, and typically moves a centre by 0.1 eV, or by 0.3 for an early metal's d and 0.7 for a metal's p."}, "notes": ["Our DFT code projects the states on free atoms' orbitals, made orthogonal by Löwdin's method, and our own script averages over energy, so counts and shares are approximate.", "A shell's centre is the mean energy of the middle 80% of its filled states, over all its element's atoms, and its marks are the means around their 10% and 90% points. Its count includes its share of the bonds, so a formally empty shell has one too.", "Energies are from the Fermi level, and states are counted down to −17 eV. A shell may have gaps between its marks, so its centre is a mean and needn't be a level. Weight in a distant band can pull a mark far out, and the centre too.", "Densities of states are of both spins, and are converged to about 5%, except beside narrow peaks and in dips. Those at the Fermi level are averaged over about 0.1 eV, so beside a steep edge they take in its tail.", "The rest of the states lies in shells that aren't named, such as most elements' outer s, or in no orbital, as between the atoms. Most metals' empty p shells aren't projected on, so their neighbours' counts and shares take in part of that weight.", "These states are calculated without spin–orbit coupling, which would split Hf 5d."], "caution": "The crystal's structure or ground state is in some doubt; see the notes after the results.", "structure": {"cell": {"a": 5.308, "c": 12.231}, "sites": [["Hf", "6c", 0, 0, 0.3743], ["V", "9d", 0.5, 0, 0.5], ["Mo", "3a", 0, 0, 0]], "relaxed_in": "r²SCAN", "starting_structure": "a calculated one from the Alexandria database"}, "values": {"filled_shells": {"Hf 5d": {"electrons_per_atom": 3.0, "centre_eV": -1.33, "lower_mark_eV": -3.3, "upper_mark_eV": -0.3}, "V 3d": {"electrons_per_atom": 3.9, "centre_eV": -1.17, "lower_mark_eV": -3.0, "upper_mark_eV": -0.2}, "Mo 4d": {"electrons_per_atom": 5.6, "centre_eV": -1.91, "lower_mark_eV": -3.4, "upper_mark_eV": -0.7}}, "states_at_the_fermi_level_per_eV_per_atom": 1.3, "mean_states_per_eV_per_atom_in_ranges_from_the_fermi_level": {"−1.5 to 0 eV": 1.71, "−0.3 to 0 eV": 1.48, "0 to 0.3 eV": 1.13, "0 to 1.5 eV": 0.71}, "shares_at_the_fermi_level_percent": {"V 3d": 53, "Hf 5d": 27, "Mo 4d": 4, "the rest": 16}, "states_at_the_fermi_level_per_eV_per_atom_of_its_element": {"Hf 5d": 1.05, "V 3d": 1.39, "Mo 4d": 0.3}}, "ground_state": {"method": "r²SCAN", "program": "our DFT code", "energy_above_hull_meV_per_atom": 0, "magnetic_order": "ferrimagnetic", "kind_of_order_is_decided_in_this_method": false}, "notes_on_the_results": {"notes": ["Within 1.5 eV of the Fermi level the density of states, per eV and atom and averaged over about 0.1 eV, is highest (2.32) at −0.50 eV. It stays above half of that from −1.28 to +0.18 eV. Within 1.5 eV of the Fermi level it is lowest (0.40) at +0.60 eV.", "The remaining notes are on the crystal's structure and ground state.", "The magnetic order is undecided, since the lowest states are too close to rank with confidence. DFT often gives a metal weak moments that the real one lacks, so this one's may not be real."]}, "run_times": {"this_property": ["Our DFT code, r²SCAN single point with density of states (6 atoms, 8×8×8 k-mesh, 15×15×15 k-mesh for the density of states, spin-polarised): 78 s on 16 vCPUs (AMD EPYC)."]}}